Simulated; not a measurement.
{"formula": "ScGaO3", "space_group": "R-3", "property": "Seebeck coefficient against doping and temperature", "of": {"carriers": "electrons"}, "method": {"name": "Boltzmann equation at a constant relaxation time, on HSE06's bands with spin–orbit coupling, as our own script fitted them to its levels and r²SCAN's", "program": "The DFT code and BoltzTraP2 26.3.1", "known_error": "In our only tests with gaps over 1 eV in r²SCAN, on three oxides and TiCoSb, whose gaps reach 2.2 eV, it fell short of all 14 measured coefficients, typically by a third."}, "notes": ["BoltzTraP2 interpolated the bands from 342 k-points that symmetry leaves distinct, and misses further points near the edges by about 2 meV.", "Each mass is that of one parabolic band with as many electrons and the same conductivity or Seebeck coefficient.", "The values without an axis are for grains of all orientations side by side.", "While one sign of carrier conducts, the coefficient depends on how the relaxation time changes with energy, and not on its length. The second set of values has scattering in proportion to the density of states, which in doped crystals missed measurements by more, nearly always falling short, and sometimes had the wrong sign.", "Doping only moves the Fermi level in the static crystal's bands, which is crude at 10²¹ per cm³. Phonon drag and polarons are left out, and whether the crystal can be so doped or so heated isn't calculated.", "The remaining notes are on the crystal's structure and ground state.", "The gap in r²SCAN is typically 20 to 30% too narrow, by our tests."], "caution": "Some of these results are doubtful; see the notes after them.", "values": {"net_doping_per_cm3": [1e+18, 1e+19, 1e+20, 1e+21], "seebeck_coefficient_microvolt_per_K": {"300 K": [-762, -564, -367, -181], "600 K": [-825, -627, -428, -230], "900 K": [-853, -655, -457, -258]}, "seebeck_coefficient_with_scattering_by_density_of_states_microvolt_per_K": {"300 K": [-694, -496, -303, -148], "600 K": [-811, -612, -415, -227], "900 K": [-850, -652, -454, -258]}, "seebeck_coefficient_by_axis_microvolt_per_K": {"a": {"300 K": [-765, -567, -371, -184], "600 K": [-828, -629, -431, -233], "900 K": [-855, -657, -459, -260]}, "c": {"300 K": [-749, -551, -355, -170], "600 K": [-816, -618, -419, -222], "900 K": [-845, -647, -448, -250]}}, "conductivity_over_relaxation_time_1e18_per_ohm_m_s": {"300 K": [0.013, 0.13, 1.3, 12], "600 K": [0.011, 0.11, 1.1, 11], "900 K": [0.01, 0.1, 1.0, 9.8]}, "conductivity_over_relaxation_time_by_axis_1e18_per_ohm_m_s": {"a": {"300 K": [0.016, 0.16, 1.5, 15], "600 K": [0.013, 0.13, 1.3, 13], "900 K": [0.012, 0.12, 1.2, 12]}, "c": {"300 K": [0.0092, 0.092, 0.91, 8.1], "600 K": [0.0071, 0.071, 0.7, 6.7], "900 K": [0.0061, 0.061, 0.6, 5.8]}}, "fermi_level_above_the_conduction_band_bottom_eV": {"300 K": [-0.16, -0.1, -0.04, 0.03], "600 K": [-0.38, -0.26, -0.14, -0.02], "900 K": [-0.62, -0.44, -0.26, -0.07]}, "conductivity_mass_in_electron_masses": {"300 K": [2.1, 2.1, 2.1, 2.3], "600 K": [2.5, 2.5, 2.5, 2.6], "900 K": [2.8, 2.8, 2.8, 2.9]}, "seebeck_mass_in_electron_masses": {"300 K": [8.0, 8.0, 8.0, 8.1], "600 K": [6.5, 6.5, 6.5, 6.2], "900 K": [5.4, 5.4, 5.4, 5.2]}, "highest_power_factor_over_relaxation_time_1e10_W_per_m_K2_s": {"300 K": 41, "600 K": 58, "900 K": 65}, "doping_at_that_power_factor_per_cm3": {"300 K": 1e+21, "600 K": 1e+21, "900 K": 1e+21}, "seebeck_coefficient_at_that_power_factor_microvolt_per_K": {"300 K": -181, "600 K": -230, "900 K": -258}, "gap_of_these_bands_eV": 6.2}, "structure": {"cell": {"a": 5.157, "c": 13.856}, "sites": [["Sc", "6c", 0, 0, 0.141], ["Ga", "6c", 0, 0, 0.3519], ["O", "18f", 0.0158, 0.3099, 0.2529]], "relaxed_in": "r²SCAN", "starting_structure": "a calculated one from the Alexandria database"}, "ground_state": {"method": "r²SCAN", "program": "dft", "energy_above_hull_meV_per_atom": 56, "magnetic_order": "none"}, "notes_on_the_results": {"notes": ["The bands are r²SCAN's, corrected by a fit to HSE06's own levels at 62 k-points. Near the edges the fit misses a point that is left out of it by about 8 meV, on average.", "The bands have a gap of 6.20 eV, against a gap of 4.90 eV in r²SCAN with spin–orbit coupling.", "Within 0.3 eV of their bottom, the conduction bands have minima at a point near k = (0.05, 0.37, 0.64) (6 valleys), at Γ (one valley, 0.22 eV higher) and at a point near k = (0.58, −0.31, 0.89) (6 valleys, 0.23 eV higher). Here k is in the reciprocal axes of the conventional cell. Valleys with a barrier of under 15 meV between them count as one.", "The highest power factor is sought among the dopings of 10¹⁷ to 10²¹ per cm³ that give the coefficient the carriers' own sign, and leave the Fermi level within 0.5 eV of the gap. At 300, 600 and 900 K it is still rising at one of those limits.", "The remaining notes are on the crystal's structure and ground state.", "The crystal lies 56 meV per atom above another structure of this formula, one from the Materials Project in space group P6_3cm."]}, "run_times": {"this_property": ["r²SCAN+SOC single point with band energies, 6 runs (10 atoms, 98 k-points): from 6 s (bands at 10 k-points) to 32 s (bands at 151 k-points) on 16 vCPUs, summing to 91 s.", "Gaussian-process model of a hybrid's correction to the bands, 4 runs: 2 s each on 4 vCPUs (AMD EPYC), summing to 8 s.", "HSE06+SOC single point with band energies, 3 runs (10 atoms, 50 k-points, light settings): from 35 s (bands at 16 k-points) to 99 s (bands at 20 k-points) on 16 vCPUs, summing to 3.5 min.", "BoltzTraP2, band interpolation and Boltzmann transport (10 atoms, 12 bands, 342 irreducible k-points): 8 s on 4 vCPUs (AMD EPYC).", "BoltzTraP2, band interpolation and search for valleys (10 atoms, 12 bands, 342 irreducible k-points): 3 s on 4 vCPUs (AMD EPYC).", "Together these used 82 vCPU-minutes."]}}